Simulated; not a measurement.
{"formula": "CsK2CrCl8", "space_group": "P2/m", "property": "magnetic ground state among collinear orders", "method": {"name": "r²SCAN+U+rVV10 (U = 1 eV on Cr)", "program": "dft", "known_error": "On oxides and halides with a U in our tests, it told rightly whether a magnet has a net moment or is an antiferromagnet in 158 of 184, missed measured ordered moments by 0.3 μB on average, and gave an order to 10 of 11 that really have none. Its competing phases and elements may have used any of our builds. Put on one zero, their energies agreed within 0.13 meV per atom in nine of ten, but about one magnetic run in fifty ended in another state."}, "notes": ["The moments are spins alone, and a site's is that within a sphere whose radius is about 0.4 of its atom's shortest bond.", "A label such as Cl1 counts that element's sites, in the structure's order.", "The polarisation is averaged over about 0.1 eV.", "Moments that are too large can reverse the polarisation's sign, as they do in iron."], "caution": "Some of these results are doubtful; see the notes after them.", "values": {"magnetic_order": "ferromagnetic", "kind_of_order_is_decided_in_this_method": true, "net_moment_μB_per_formula_unit": 2.13, "magnetisation_T": 0.079, "site_moments_μB": {"Cr": 2.52, "Cl1": -0.1, "Cl2": -0.05, "Cl3": -0.07}, "spin_polarisation_at_fermi_level_percent": 93, "list_of_orders": [{"order": "parallel spins", "energy_meV_per_magnetic_atom": 0}, {"order": "spins opposed in none of the Cr–Cr pairs at 5.38 Å, half at 6.73 Å and none at 9.02 Å", "energy_meV_per_magnetic_atom": 7.9}, {"order": "spins opposed in none of the Cr–Cr pairs at 5.38 Å, all at 6.73 Å and none at 9.02 Å", "energy_meV_per_magnetic_atom": 12.8}, {"order": "spins opposed in none of the Cr–Cr pairs at 5.38 Å, all at 6.73 Å and all at 9.02 Å", "energy_meV_per_magnetic_atom": 13.0}, {"order": "spins opposed in all of the Cr–Cr pairs at 5.38 Å, none at 6.73 Å and none at 9.02 Å", "energy_meV_per_magnetic_atom": 34}]}, "structure": {"cell": {"a": 5.377, "b": 6.735, "c": 9.016, "beta": 106.52}, "sites": [["Cs", "1a", 0, 0, 0], ["K", "2n", 0.3477, 0.5, 0.6781], ["Cr", "1c", 0, 0, 0.5], ["Cl", "2m", 0.3585, 0, 0.7212], ["Cl", "2n", 0.2433, 0.5, 0.0007], ["Cl", "4o", 0.1746, 0.2446, 0.3776]], "relaxed_in": "r²SCAN+U+rVV10 (U = 1 eV on Cr)", "starting_structure": "a calculated one from the Alexandria database"}, "ground_state": {"method": "r²SCAN+U+rVV10", "program": "dft", "energy_above_hull_meV_per_atom": 79}, "notes_on_the_results": {"notes": ["By their coarse meshes of k-points, the list's energies can be several meV off.", "This is the lowest state found from ten collinear starts. The list's distances and energies, per Cr, are from rougher runs with fewer k-points, on the structure relaxed from parallel spins. With the two compared states relaxed and with the full k-points, the best other state of short period (spins opposed in none of the pairs at 5.38 Å, all at 6.73 Å and none at 9.02 Å) lies 15.8 meV per Cr higher. An order that turns over less often, as with two layers up and two down, or unevenly, as with one spin in four, lies closer to parallel spins, at +8.8 meV per Cr with the full k-points, but isn't counted as the best other state. The list leaves out further states, from +14.9 up.", "The electrons with a U may settle in several states, and this is the lowest that a search found in this cell.", "The crystal comes out as a metal with its U, which suits insulators: a U favours moments, and an order of charges or orbitals that would open a gap can be missed."]}}